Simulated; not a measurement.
{"formula": "Sc6Au5Sn", "space_group": "Immm", "property": "plasma frequency and Fermi velocity", "method": {"name": "r²SCAN", "program": "The DFT code and BoltzTraP2 26.3.1", "known_error": "In our tests on 28 metals, its plasma frequencies missed the measured ones by 13% in the median and were mostly too high, most of all in the magnets Fe and FeSn, at 1.7 and 2.6 times the measured."}, "notes": ["BoltzTraP2 interpolated the bands from 2800 irreducible k-points. The sums over the Fermi surface are at 300 K, without spin–orbit coupling. The plasma frequency is Drude's, unscreened. All electrons are taken to have one mean free path λ, which isn't calculated. Correlations that make electrons heavier are left out."], "values": {"plasma_frequency_eV": 3.88, "rms_fermi_velocity_1e5_m_per_s": 4.37, "resistivity_times_mean_free_path_1e-16_ohm_m2": 15.2, "lowest_plasma_frequency_eV": 3.28, "highest_plasma_frequency_eV": 4.24, "resistivity_times_mean_free_path_along_best_axis_1e-16_ohm_m2": 12.9, "resistivity_times_mean_free_path_along_worst_axis_1e-16_ohm_m2": 20.0}, "structure": {"cell": {"a": 4.811, "b": 6.874, "c": 14.452}, "sites": [["Sc", "4g", 0, 0.2382, 0], ["Sc", "8l", 0, 0.2562, 0.3288], ["Au", "2b", 0, 0.5, 0.5], ["Au", "4i", 0, 0, 0.1655], ["Au", "4j", 0.5, 0, 0.3391], ["Sn", "2c", 0.5, 0.5, 0]], "relaxed_in": "r²SCAN", "starting_structure": "a calculated one from the Alexandria database"}, "ground_state": {"method": "r²SCAN", "program": "dft", "energy_above_hull_meV_per_atom": 33, "magnetic_order": "none"}, "notes_on_the_results": {"notes": ["The plasma frequency is 4.24 eV along a, 4.07 along c and 3.28 along b, with a root mean square of 3.88. On their own k-mesh, these sums have 0.60 states per eV and atom at the Fermi level.", "The resistivity times λ is 12.9 × 10⁻¹⁶ Ω m² along a, 14.4 along c and 20.0 along b, with a harmonic mean of 15.2."]}, "run_times": {"this_property": ["r²SCAN single point with band energies, 11 runs (12 atoms, 192 k-points): from 9 s (bands at 65 k-points) to 47 s (bands at 933 k-points) on 16 vCPUs (AMD EPYC), summing to 5.3 min.", "BoltzTraP2, band interpolation and Boltzmann transport, 5 runs (12 atoms, 8 bands): from 4 s (65 irreducible k-points) to 56 s (2,800 irreducible k-points) on 4 vCPUs (AMD EPYC), summing to 77 s.", "Together these used 89 vCPU-minutes."]}}